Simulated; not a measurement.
{"formula": "Ag2Pb2US6", "space_group": "C2/m", "property": "effective masses", "method": {"name": "r²SCAN+rVV10 without spin–orbit coupling or phonons, as the bare bands' conductivity masses, averaged over each edge's carriers at 300 K", "program": "The DFT code and BoltzTraP2 26.3.1"}, "notes": ["A carrier's mass is the harmonic mean over directions.", "The distance to the next band is the least at one k-point, among the states within 0.1 eV of the edge.", "A density-of-states mass gives the effective density of states at 300 K, and can lie under the conductivity mass where a band isn't parabolic.", "Values are capped at 50 mₑ. A heavier mass is only rough, and the interpolation's noise can make it far too light.", "In reality an actinide's 5f bands are much changed by spin–orbit coupling and by correlation, which are left out, so the figures for any edge that is made of them are only a rough guide.", "Coordinates of k are in the reciprocal axes of the conventional cell.", "The remaining notes are on the crystal's structure and ground state.", "r²SCAN+rVV10 puts Cu's and Ag's filled d levels too high, so such a compound's gap is typically 0.6 to 1.1 eV too narrow, and can close.", "With spin–orbit coupling a gap in r²SCAN+rVV10 is usually too narrow, so it needn't be nearer the real one than the gap without."], "caution": "Some of these results are doubtful; see the notes after them.", "structure": {"cell": {"a": 7.272, "b": 12.449, "c": 6.294, "beta": 103.79}, "sites": [["Ag", "4g", 0, 0.1227, 0], ["Pb", "4h", 0, 0.3276, 0.5], ["U", "2c", 0, 0, 0.5], ["S", "4i", 0.2492, 0, 0.2747], ["S", "8j", 0.2005, 0.1508, 0.736]], "relaxed_in": "r²SCAN+rVV10", "starting_structure": "a calculated one from the Alexandria database"}, "values": {"electron_mass_mₑ": 44, "electron_masses_by_direction_mₑ": {"at 4° from c": 18, "at 4° from the normal to the bc plane": "over 50", "along b": "over 50"}, "electron_density_of_states_mass_mₑ": 24, "effective_density_of_conduction_states_at_300_K_per_cm3": 2.9e+21, "conduction_bottom_at": "zone-boundary point k = (0.5, 0.5, −0.5)", "distance_to_the_next_conduction_band_eV": 0.23, "hole_mass_mₑ": 0.83, "hole_masses_by_direction_mₑ": {"along c": 0.55, "along b": 1.1, "normal to the bc plane": 1.2}, "hole_density_of_states_mass_mₑ": 1.4, "effective_density_of_valence_states_at_300_K_per_cm3": 4e+19, "valence_top_at": "near k = (0.56, 0.04, −0.58)", "distance_to_the_next_valence_band_eV": 0.14}, "ground_state": {"method": "r²SCAN+rVV10", "program": "dft", "energy_above_hull_meV_per_atom": 37, "magnetic_order": "none"}, "notes_on_the_results": {"notes": ["The conduction band comes within 0.02 eV of its bottom at a point near k = (0.56, 0.04, −0.58) too.", "Electrons, whose edge lies at the zone-boundary point k = (0.5, 0.5, −0.5): 18.3 mₑ at 4° from c, 110 at 4° from the normal to the bc plane and 200 along b, with a harmonic mean of 43.8. Their band comes within 0.02 eV of that edge at a point near k = (0.56, 0.04, −0.58), where the gap counts as direct. Their density-of-states mass, with all bands and valleys, is 23.7 mₑ. At the edge's own wavevector, the next band lies 0.31 eV higher. Among the states within 0.1 eV of the edge, that vertical distance falls to about 0.23 eV.", "HSE06 puts the conduction bottom at zone-boundary point k = (0, 1, 0.5), so the electrons' masses may differ from these.", "The gap of these bands, 0.67 eV, is well under HSE06's with spin–orbit coupling, 1.44, so their edges may be other states than the real ones, or have other shapes."], "on_the_method": {"known_error": "We have no test on bands as narrow as its electrons', whose masses depend strongly on the functional, and whose real carriers often hop as small polarons."}}, "run_times": {"this_property": ["r²SCAN+rVV10 single point with band energies, 6 runs (11 atoms, 80 k-points): from 11 s (bands at 64 k-points) to 25 s (bands at 320 k-points) on 16 vCPUs, summing to 94 s.", "r²SCAN+rVV10 single point with band energies (11 atoms, 80 k-points, bands at 1 k-point): 19 s on 4 vCPUs (Intel Xeon).", "BoltzTraP2, band interpolation and Boltzmann transport (11 atoms, 7 bands, 599 irreducible k-points): 31 s on 4 vCPUs (AMD EPYC).", "Together these used 28 vCPU-minutes."]}}